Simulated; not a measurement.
{"step": "Si3H8* → SiH3SiHSiH3* + H*", "covered_by": "Co*, 6 in the cell, or 5.4 a nm²", "face": "CoSi₂(111)", "about": "Part of a network of reactions for the thermal atomic layer deposition of CoSi2 on itself. The slab was cut from the crystal at rev-vdW-DF2's lattice (a = 5.349 Å), and is 10.7 Å thick, with its lowest 50% of atoms held and Si outermost. In rev-vdW-DF2 it had the lowest surface energy of 18 endings of 9 low-index faces that aren't polar, each in its smallest cell, at chemical potentials midway between those of the film's equilibria with its two neighbouring solids. In rev-vdW-DF2's tests of this slab with Cl, CO and an adatom, a finer k-mesh than the energies' moved an energy of adsorption by up to 0.02 eV (1.6%), a wider cell (where the site was the same) by 0.01 eV (1.2%), and more held layers by 0.09 eV (7.5%), where the percentages are of those energies' mean size.", "method": "Plane-wave PAW DFT in our DFT code. rev-vdW-DF2 made the structures and vibrations, from starts that learned potentials proposed, and r²SCAN+rVV10, optB88-vdW and RPBE are single points on those structures. optB88-vdW is close kin to rev-vdW-DF2, so their agreement shows little. RPBE has no dispersion, so it binds large fragments too weakly, to the slab and to each other. A star marks what is adsorbed. Energies are electronic, with no zero-point energy unless they say so. PET-MAD ran with D3 dispersion. The slab is Co36Si72, with its lowest 54 atoms held, in a cell of 1.12 nm² by 27.5 Å, with a dipole correction. Its k-mesh is 2×2 shifted for structures and 3×3 shifted for energies, which are extrapolated from a Gaussian smearing of 0.2 eV. Each energy had a search for lower electronic states. rev-vdW-DF2's also tested for a magnet, and the other methods have spin only where it found one. But r²SCAN+rVV10, which favours magnets, was tried with spin on this layer in any case. In a bond or a structure the slab's atoms are marked (s) and the layer's (l), and z is from the slab's highest atom under the layer alone. Atoms count as bonded within 1.22 times the sum of their covalent radii plus 0.1 Å, and hollows of different stacking aren't told apart. Wavenumbers are with the slab held still, so by the reduced mass the stretch of a bond to one of its atoms is too low, by up to about half where that atom is much the lighter. The layer is held still too, so the stretch of a heavy atom's bond to one of its light atoms can be several times too low. The layer serves as the surface. Its atoms stay near their places in the lowest arrangement found in which all touch the slab, and none of the slab's moves by over about 1.8 Å. Each energy is taken against that layer alone. Whatever the equation names is added to the whole layer. Whether such a layer would form, or last at a process's temperature, isn't tested here. Each reactant and product is at its lowest found, in a cell of its own with the whole layer.", "the_layer_alone_in_rev-vdW-DF2": {"copies_by_their_bonds": {"Co to 3 Co and 4 Si": 6}}, "search": "The learned potential PET-MAD began 18 scans and 40 guesses with the bonds half made, and refined the lowest. DFT tried 2 of its lowest paths, and a lower one may exist. Moves between sites are taken to be faster than the step.", "known_errors": ["Against 15 barriers of small molecules on Ru, Rh, Ir and NiAl, derived from measurements (three are those of functionals that match molecular beams, one of them RPBE), the mean absolute error was 0.41 eV (46% of the mean size) in rev-vdW-DF2, 0.50 (55%) in r²SCAN+rVV10, 0.35 (39%) in optB88-vdW and 0.16 (18%) in RPBE. On average rev-vdW-DF2 put the 7 from the gas 0.56 eV (77%) too low, the 5 splittings on the surface 0.29 eV (31%) too low and the 3 recombinations 0.28 eV (22%) too high. In rev-vdW-DF2, 29 differences between them of over 0.2 eV (0.87 on average) were 58% off, and 86% had the right sign. So rev-vdW-DF2 missed our pass mark (0.2 eV and 25%, with differences under 50% off and 85% right in sign). RPBE met it. Trends between faces are barely tested. No measured case had a halogen, a precursor or a large ligand, or was on Mo or a silicide.", "That check is of clean faces. Among spectators only two values were checked, water's binding among O on Ru and CO's barrier to burning among O on Rh (with 0.44 of a layer, against the measured 0.5), and the mean absolute error was 0.18 eV (20% of the mean size) in rev-vdW-DF2, 0.33 (37%) in r²SCAN+rVV10, 0.18 (21%) in optB88-vdW and 0.27 (30%) in RPBE. These are too few for a pass.", "A lower arrangement may exist. A fragment that is no step's reactant has seldom had such a start.", "Of 161 random states and tops on covered faces, a search twice as long from another seed found one lower by over 0.1 eV for 29 (18%), by 1.12 eV at most, and only a higher one for 25. It found one for 1 of the 2 that had none.", "In 14 random cases with no spin in the narrower cells, VASP's r²SCAN+rVV10 gave the saddles' heights over their two ends within 0.008 eV of this program's on average (1.0% of their mean size), and 0.04 eV at worst."], "outcome": "In DFT a rough band between a minimum of the reactants and one of the products showed no saddle above both, so the top is the highest minimum on it.", "reaction_energy_eV": {"covered": {"rev-vdW-DF2": -0.74, "r²SCAN+rVV10": -1.06, "optB88-vdW": -0.43, "RPBE": -0.74, "range": "0.63 eV, 85% of their mean size (0.63 eV without RPBE)", "signs": "agree"}}, "in_rev-vdW-DF2": {"apart": {"Si3H8*": "Si to 1 Co; H to 1 Co (×3); Si to 1 Co and 1 Si (×2)", "H*": "H to 1 Co and 1 Si", "SiH3SiHSiH3*": "Si to 1 Co (×2); H to 1 Co (×3); Si to 4 Co and 3 Si"}, "along_the_path": {"before": {"eV_against_the_top_on_the_structures_mesh": -0.02, "parting_Si5–H7_Å": 1.92, "bonded": "Si to 1 Co and 1 Si (×2); H to 1 Co (×3); Si to 1 Co"}, "top": {"eV_against_the_top_on_the_structures_mesh": 0.0, "parting_Si5–H7_Å": 2.45, "bonded": "Si to 1 Co and 1 Si (×2); H to 1 Co (×3); Si to 1 Co and 2 Si"}, "after": {"eV_against_the_top_on_the_structures_mesh": 0.0, "parting_Si5–H7_Å": 2.45, "bonded": "Si to 1 Co and 1 Si (×2); H to 1 Co (×3); Si to 1 Co and 2 Si"}}, "at_the_top": {"bonds_to_the_slab_Å": {"Si1–Co(l)": [2.34], "Si1–Si(s)": [2.84], "H3–Co(l)": [1.54], "Si5–Co(l)": [2.29], "Si5–Si(s)": [2.82, 2.92], "H7–Co(l)": [1.52], "Si8–Co(l)": [2.33], "Si8–Si(s)": [2.81], "H9–Co(l)": [1.54]}, "own_bonds_Å": {"Si1–H2": 1.5, "Si1–H3": 1.77, "Si1–H4": 1.5, "Si1–Si5": 2.41, "Si5–H6": 1.51, "Si5–Si8": 2.41, "Si8–H9": 1.77, "Si8–H10": 1.5, "Si8–H11": 1.5}, "bader_charge_e": -0.11, "bader_charges_e": {"Si1": 1.6, "Si5": 0.8, "Si8": 1.6}, "work_function_eV": {"the_layer_alone": 4.79, "with_it": 5.11}, "wavenumbers_cm-1": "52 113 119 170 215 225 237 274 300 321 353 363 371 405 449 524 630 639 652 657 669 892 903 919 935 1768 1773 1818 2056 2078 2086 2091 2098", "structure_Å": "Si1 0.00 0.00 2.62; H2 -1.22 -0.72 3.13; H3 -0.87 1.27 1.74; H4 0.40 0.97 3.70; Si5 1.79 -1.60 2.42; H6 1.81 -2.46 3.66; H7 1.73 -3.83 1.42; Si8 3.54 0.05 2.63; H9 4.37 1.33 1.75; H10 3.06 1.02 3.67; H11 4.77 -0.61 3.19; Si(s) -0.05 -1.43 0.16; Co(l) -0.22 0.79 0.43; Si(s) 3.58 -1.43 0.24; Co(l) 1.76 -2.69 0.41; Co(l) 3.77 0.79 0.44"}}, "notes": ["On the clean face's lowest proposed path DFT found no saddle, as it only falls towards the products, so there is no top to compare.", "Si3H8* is bound differently on the clean face (no bond to the slab), so the two faces' values are of unlike states.", "Where a top lies below the reactants or the products, the barrier is only the rise to the higher of those."], "doubts": ["Some of these results are doubtful; see the notes after them."], "notes_on_the_results": {"doubts": ["Si3H8* has a moment in r²SCAN+rVV10 that differs from rev-vdW-DF2's by over 2 μB, so that energy may include the slab's own magnetism.", "Si3H8* has a pose 0.14 eV lower in rev-vdW-DF2 that counts as broken, though its Si–H distance is only 1.93 Å, so its energy depends on where a bond is taken to end.", "In rev-vdW-DF2 2 of 6 starts of Si3H8* didn't stay as they were. The lowest of those became SiH3SiHSiH3* + H*, 0.14 eV below the given state, which may be short-lived.", "On PET-MAD 85 of 112 starts of Si3H8* broke up, so it may split as it lands. Its state is only the lowest that stayed whole.", "H* has a moment in r²SCAN+rVV10 that differs from rev-vdW-DF2's by over 2 μB, so that energy may include the slab's own magnetism.", "SiH3SiHSiH3* has a moment in r²SCAN+rVV10 that differs from rev-vdW-DF2's by over 2 μB, so that energy may include the slab's own magnetism.", "In rev-vdW-DF2 1 of 2 starts of SiH3SiHSiH3* didn't stay as they were. The lowest of those became SiH3SiSiH3* + H*, 0.30 eV below the given state, which may be short-lived.", "The top has a moment in r²SCAN+rVV10 that differs from rev-vdW-DF2's by over 2 μB, so that energy may include the slab's own magnetism.", "The layer alone has a moment in r²SCAN+rVV10 that differs from rev-vdW-DF2's by over 2 μB, so that energy may include the slab's own magnetism.", "Another path has a saddle in rev-vdW-DF2, at +0.59 eV from this top."]}, "run_times": ["a search for a fragment's layers with the learned potential PET-MAD (134 atoms): 1,951 s on 16 vCPUs (AMD EPYC).", "anneals by molecular dynamics, and relaxations with a learned potential, and not DFT (114 atoms): 98 s on one shared H100.", "relaxations with a learned potential, and not DFT (114 atoms): 1 s on one shared H100.", "rev-vdW-DF2 relaxation of a slab in our DFT code, 5 runs (114 atoms): 57 to 277 s each on 16 vCPUs (AMD EPYC).", "rev-vdW-DF2 single point on a slab in our DFT code, with a search for lower electronic states, 3 runs (114 to 125 atoms): 68 to 466 s each on 16 vCPUs (AMD EPYC, Intel Xeon).", "a search for a fragment's poses with the learned potential PET-MAD (125 atoms): 1,708 s on 16 vCPUs (Intel Xeon).", "a search for a step's saddles with the learned potential PET-MAD (125 atoms): 2,157 s on 16 vCPUs (Intel Xeon).", "rev-vdW-DF2 search for a saddle and its ends in our DFT code, with the learned potential PET-MAD choosing the steps (125 atoms): 1,980 s on 16 vCPUs (AMD EPYC).", "r²SCAN+rVV10 single point on a slab in our DFT code, with a search for lower electronic states, 2 runs (114 to 125 atoms): 173 to 180 s each on 16 vCPUs (AMD EPYC).", "optB88-vdW single point on a slab in our DFT code, with a search for lower electronic states, 2 runs (114 to 125 atoms): 67 s each on 16 vCPUs (AMD EPYC).", "RPBE single point on a slab in our DFT code, with a search for lower electronic states, 2 runs (114 to 125 atoms): 39 to 55 s each on 16 vCPUs (AMD EPYC).", "r²SCAN+rVV10 single point on a slab in our DFT code, with a search for lower electronic states, 2 runs (114 to 125 atoms): 455 to 503 s each on 32 vCPUs (Intel Xeon).", "rev-vdW-DF2 force constants of an adsorbate by finite differences in our DFT code, 2 runs (125 atoms): 394 to 511 s each on 16 vCPUs (AMD EPYC)."]}